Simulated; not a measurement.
{"formula": "LaGdCu2O2Te2", "space_group": "P4mm", "property": "effective masses", "method": {"name": "r²SCAN without spin–orbit coupling or phonons, as the bare bands' conductivity masses, averaged over each edge's carriers at 300 K", "program": "The DFT code and BoltzTraP2 26.3.1"}, "notes": ["A carrier's mass is the harmonic mean over directions.", "The distance to the next band is the least at one k-point, among the states within 0.1 eV of the edge.", "Spin–orbit coupling on its heavy atoms can change the masses markedly.", "The moments are held in their order, which a real crystal may have lost at 300 K. Another order, even of nearly the same energy, can halve or double a heavy mass.", "The remaining notes are on the crystal's structure and ground state.", "The gap in r²SCAN is typically 20 to 30% too narrow, by our tests.", "With spin–orbit coupling a gap in r²SCAN is usually too narrow, so it needn't be nearer the real one than the gap without.", "r²SCAN can choose the wrong magnetic order, or give one to a crystal that really has none."], "caution": "Some of these results are doubtful; see the notes after them.", "structure": {"cell": {"a": 4.099, "c": 9.388}, "sites": [["La", "1a", 0, 0, 0], ["Gd", "1b", 0.5, 0.5, 0.2443], ["Cu", "2c", 0.5, 0, 0.6214], ["O", "2c", 0.5, 0, 0.1308], ["Te", "1a", 0, 0, 0.4431], ["Te", "1b", 0.5, 0.5, 0.7991]], "relaxed_in": "r²SCAN", "starting_structure": "a calculated one from the Open Quantum Materials Database"}, "values": {"electron_mass_mₑ": 3.2, "electron_masses_by_direction_mₑ": {"in the ab plane": 5.5, "along c": 1.7}, "electron_density_of_states_mass_mₑ": 4.7, "effective_density_of_conduction_states_at_300_K_per_cm3": 2.5e+20, "distance_to_the_next_conduction_band_of_its_spin_eV": 0.0, "hole_mass_mₑ": 0.57, "hole_masses_by_direction_mₑ": {"in the ab plane": 0.42, "along c": 2.2}, "hole_density_of_states_mass_mₑ": 1.9, "effective_density_of_valence_states_at_300_K_per_cm3": 6.6e+19, "distance_to_the_next_valence_band_of_its_spin_eV": 0.0}, "ground_state": {"method": "r²SCAN", "program": "dft", "energy_above_hull_meV_per_atom": 29, "magnetic_order": "antiferromagnetic"}, "notes_on_the_results": {"notes": ["Two bands of one spin meet at the valence top, to within 5 meV.", "The magnetic cell is twice as large as the crystal's primitive cell. That folds the bands, so the next band can be the same one, brought from another wavevector."], "on_the_method": {"known_error": "We have no test on magnets or on bands as narrow as its electrons', whose masses depend strongly on the functional, and whose real carriers often hop as small polarons."}}, "run_times": {"this_property": ["r²SCAN single point with band energies, 6 runs (16 atoms, 128 k-points, spin-polarised): from 33 s (bands at 24 k-points) to 4.2 min (bands at 320 k-points) on 16 vCPUs, summing to 11 min.", "r²SCAN single point with band energies (16 atoms, 128 k-points, bands at 1 k-point, spin-polarised): 79 s on 4 vCPUs (Intel Xeon).", "BoltzTraP2, band interpolation and Boltzmann transport (16 atoms, 22 bands, 615 irreducible k-points): 14 s on 4 vCPUs (AMD EPYC).", "Together these used 3.1 vCPU-hours."]}}